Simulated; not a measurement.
{"formula": "Sr2FeWO6", "space_group": "P-1", "property": "electric field gradients and quadrupole couplings", "method": {"name": "r²SCAN+U (U = 2.5 eV on Fe and 3 eV on W)", "program": "dft", "known_error": "In our tests on 74 crystals, none a known magnet or with a U, 83 quadrupole couplings lay typically 10% from the measured ones, but small ones can be far off, and in four salts with nearly degenerate d orbitals Fe's Mössbauer splittings were mostly 1.6 to 3 times too large."}, "notes": ["The gradients are for atoms at rest. Vzz is the tensor's principal value of largest size. A coupling is the size of eQVzz/h, for the isotope's tabulated quadrupole moment Q (Stone, IAEA, INDC(NDS)-0833, 2021). A site's number counts its element's sites in the structure's order.", "Spin–orbit coupling is left out, which can move the gradients at and beside W. In our tests it moved some heavy elements' by next to nothing, and Bi's in Bi₂Se₃ by over half.", "We haven't compared a gradient at W with measurement, so the known error doesn't cover it.", "The gradients are those of the magnetic state, whose order, uneven filling of the orbitals or slight distortion can give a site a gradient or an asymmetry that the structure's symmetry forbids. Where it makes a site's atoms differ, the largest is given. An NQR line leaves out the hyperfine field of that order, which would split it.", "The remaining notes are on the crystal's structure and ground state.", "In our tests on oxides, the gap in r²SCAN with a U missed measured ones by 0.5 eV on average, and was about as often too wide as too narrow.", "r²SCAN+U can choose the wrong magnetic order, or give one to a crystal that really has none."], "caution": "The crystal's structure or ground state is in some doubt; see the notes after the results.", "structure": {"cell": {"a": 5.578, "b": 5.662, "c": 9.701, "alpha": 89.45, "beta": 73.37, "gamma": 60.85}, "sites": [["Sr", "2i", 0.2422, 0.3795, 0.1267], ["Sr", "2i", 0.2523, 0.8744, 0.6218], ["Fe", "1a", 0, 0, 0], ["Fe", "1g", 0, 0.5, 0.5], ["W", "2i", 0.4943, 0.7521, 0.2485], ["O", "2i", 0.201, 0.8559, 0.1537], ["O", "2i", 0.2299, 0.3471, 0.6524], ["O", "2i", 0.2408, 0.0931, 0.3791], ["O", "2i", 0.2629, 0.5914, 0.8801], ["O", "2i", 0.3095, 0.583, 0.3807], ["O", "2i", 0.3294, 0.0866, 0.8838]], "relaxed_in": "r²SCAN+U (U = 2.5 eV on Fe and 3 eV on W)", "starting_structure": "a calculated one from the Materials Project"}, "values": {"sites": {"Sr1": {"Vzz_1e21_V_per_m2": -4.46, "asymmetry": 0.19, "isotope": "87Sr", "quadrupole_coupling_size_MHz": 32.9, "highest_NQR_line_MHz": 5.46}, "Sr2": {"Vzz_1e21_V_per_m2": -4.05, "asymmetry": 0.27, "isotope": "87Sr", "quadrupole_coupling_size_MHz": 29.9, "highest_NQR_line_MHz": 4.95}, "Fe1": {"Vzz_1e21_V_per_m2": 15.5, "asymmetry": 0.06}, "Fe2": {"Vzz_1e21_V_per_m2": 15.4, "asymmetry": 0.04}, "W": {"Vzz_1e21_V_per_m2": -2.01, "asymmetry": 0.48}, "O1": {"Vzz_1e21_V_per_m2": 2.84, "asymmetry": 0.16, "Vzz_axis": "towards a neighbouring Fe", "isotope": "17O", "quadrupole_coupling_size_MHz": 1.76, "highest_NQR_line_MHz": 0.524}, "O2": {"Vzz_1e21_V_per_m2": 1.84, "asymmetry": 0.05, "Vzz_axis": "towards a neighbouring W", "isotope": "17O", "quadrupole_coupling_size_MHz": 1.14, "highest_NQR_line_MHz": 0.342}, "O3": {"Vzz_1e21_V_per_m2": 1.97, "asymmetry": 0.23, "Vzz_axis": "along its bonds to Fe and W", "isotope": "17O", "quadrupole_coupling_size_MHz": 1.22, "highest_NQR_line_MHz": 0.362}, "O4": {"Vzz_1e21_V_per_m2": 1.87, "asymmetry": 0.3, "Vzz_axis": "towards a neighbouring W", "isotope": "17O", "quadrupole_coupling_size_MHz": 1.16, "highest_NQR_line_MHz": 0.342}, "O5": {"Vzz_1e21_V_per_m2": 2.73, "asymmetry": 0.32, "Vzz_axis": "along its bonds to Fe and W", "isotope": "17O", "quadrupole_coupling_size_MHz": 1.69, "highest_NQR_line_MHz": 0.497}, "O6": {"Vzz_1e21_V_per_m2": 1.92, "asymmetry": 0.39, "Vzz_axis": "at 17° to its shortest bond (to W)", "isotope": "17O", "quadrupole_coupling_size_MHz": 1.19, "highest_NQR_line_MHz": 0.347}}}, "ground_state": {"method": "r²SCAN+U", "program": "dft", "energy_above_hull_meV_per_atom": 0, "magnetic_order": "antiferromagnetic"}, "notes_on_the_results": {"notes": ["By Löwdin's projections, O1's p orbital along the axis of Vzz holds 1.64 electrons, and the two across it 1.70 each on average; O3's p orbital along the axis of Vzz holds 1.64 electrons, and the two across it 1.68 each on average; O5's p orbital along the axis of Vzz holds 1.65 electrons, and the two across it 1.70 each on average. These counts move charge from anions to cations, so they compare only between sites with like neighbours, and to about 0.03 electron. In our tests an imbalance of under 0.2 electron followed the gradient poorly.", "The remaining notes are on the crystal's structure and ground state.", "The crystal's relaxation began in space group P1 with 20 atoms in the primitive cell, and ended within 0.03 Å of the higher symmetry of space group P-1.", "The lowest calculated mixture of competing phases rests on the fitted energy of Fe, with which that metal's compounds are usually off by 0.1 eV for each of its atoms, and seldom by over 0.3. Alloys and other metal-rich compounds of Fe are left out in r²SCAN+U, and one of them might lower the mixture.", "The electrons with a U may settle in several states, and this is the lowest that a search found in this cell."]}, "run_times": {"this_property": ["r²SCAN+U single point with electric field gradients (40 atoms, 84 k-points, spin-polarised): 3.1 min on 16 vCPUs (AMD EPYC).", "r²SCAN+U single point (40 atoms, 84 k-points, spin-polarised): 3.7 min on 16 vCPUs (AMD EPYC).", "Together these used 1.8 vCPU-hours."]}}